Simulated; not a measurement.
{"formula": "In2SiSeS2", "space_group": "C2/m", "property": "relaxed structure and formation energy", "method": {"name": "r²SCAN+rVV10", "program": "dft"}, "notes": ["A learned potential took the relaxation's first steps, and DFT finished it. No distortion of lower symmetry was looked for, except any that an order of spins or orbitals brings, so the crystal may be unstable against one.", "The hull is built from a list of measured and predicted phases of these elements, in the same method. Most of those were relaxed by a learned potential and then loosely by DFT, which in a few left the potential's cell as it was.", "A label such as In1 counts that element's sites, in the structure's order.", "The formation energy is relative to fcc In, diamond Si, trigonal Se and orthorhombic S₈.", "Our list of phases has no other structure of this formula, so none was compared."], "caution": "Some of these results are doubtful; see the notes after them.", "structure": {"cell": {"a": 12.191, "b": 6.581, "c": 9.12, "beta": 121.09}, "sites": [["In", "4i", 0.1176, 0, 0.4053], ["In", "4i", 0.2938, 0, 0.1717], ["Si", "4i", 0.3899, 0, 0.8285], ["Se", "4i", 0.4097, 0, 0.5965], ["S", "4g", 0, 0.2542, 0], ["S", "4i", 0.1981, 0, 0.7644]], "relaxed_in": "r²SCAN+rVV10", "before_relaxation": {"source": "a calculated one from the Open Quantum Materials Database", "space_group": "C2/m", "cell": {"a": 12.667, "b": 6.705, "c": 9.3, "beta": 122.5}, "sites": [["In", "4i", 0.1106, 0, 0.4068], ["In", "4i", 0.3033, 0, 0.1728], ["Si", "4i", 0.3886, 0, 0.829], ["Se", "4i", 0.3982, 0, 0.5922], ["S", "4g", 0, 0.2568, 0], ["S", "4i", 0.204, 0, 0.7736]]}}, "values": {"formation_energy_eV_per_atom": -0.51, "energy_above_hull_meV_per_atom": 132, "cohesive_energy_eV_per_atom": 3.67, "band_gap_eV": 1.09, "gap_is_direct": false, "least_direct_gap_eV": 1.11, "density_g_per_cm3": 4.25, "volume_Å3_per_atom": 26.11, "magnetic_order": "none", "dimensions_of_bonding": 3, "is_polar": false, "nearest_neighbours_Å": {"Si–S": 2.1, "Si–Se": 2.25, "In–S": 2.89, "In–Se": 3.05}, "neighbours": {"In1": "4 S (1 at 2.89, 1 at 3.32 and 2 at 3.61 Å), 3 Se (1 at 3.05 and 2 at 3.31 Å), 1 Si at 3.56 Å and 1 In at 3.73 Å", "In2": "2 Se at 3.11 and 3.37 Å, 5 S (1 at 3.27, 2 at 3.33 and 2 at 3.50 Å) and 1 In at 3.73 Å [2 more S at 3.93 Å]", "Si": "3 S (1 at 2.10 and 2 at 2.17 Å) and 1 Se at 2.25 Å [SiS₃Se tetrahedron, angles 97 to 113°]", "Se": "1 Si at 2.25 Å and 5 In at 3.05 to 3.37 Å", "S1": "2 Si at 2.17 Å (83° apart)", "S2": "1 Si at 2.10 Å and 5 In (1 at 2.89 and 4 at 3.27 to 3.33 Å)"}, "shortest_distances_of_other_pairs_Å": {"Si–Si": 2.88}, "lowest_mixture_of_other_formulas": [{"formula": "InSiS3", "space_group": "P-31m", "share_of_atoms": 0.417, "formation_energy_eV_per_atom": -0.735, "structure_is_by_analogy": true}, {"formula": "InSe", "space_group": "R3m", "share_of_atoms": 0.333, "formation_energy_eV_per_atom": -0.654, "structure_is_from": "the Materials Project"}, {"formula": "InS", "space_group": "Pnnm", "share_of_atoms": 0.167, "formation_energy_eV_per_atom": -0.706, "structure_is_from": "the Materials Project"}, {"formula": "Si", "share_of_atoms": 0.083}], "energy_above_that_mixture_meV_per_atom": 132}, "notes_on_the_results": {"notes": ["Through its 3 Se and 4 S, In1 shares faces with 2 In, edges with 8 In and 3 Si, and corners with 4 In and 3 Si. Through its 2 Se and 5 S, In2 shares faces with 2 In, edges with 8 In and 2 Si, and corners with 4 In and 5 Si. Through its 1 Se and 3 S, Si shares edges with 5 In and 1 Si, and corners with 8 In.", "No moments survive from a start with parallel spins.", "The band gap is indirect, from a point near k = (0.14, 0.51, −0.03) to a point near k = (0, 0.56, 0). At their nearest, the two edges' k-points lie 0.09 Å⁻¹ apart. The least direct gap lies at a point near k = (0, 0.53, 0). Here k is in the reciprocal axes of the conventional cell.", "At its size, the gap in r²SCAN+rVV10 is typically 20 to 40% too narrow, by our tests, and can be under half the real one."], "on_the_method": {"known_error": "On compounds with a large volume per atom in our tests, it missed measured formation enthalpies by 0.06 eV per atom and volumes by 1.7% on average. Its competing phases and elements may have used any of our builds. Put on one zero, their energies agreed within 0.13 meV per atom in nine of ten, but about one magnetic run in fifty ended in another state."}}, "run_times": {"relaxation_and_ground_state": ["The learned potential PET-MAD, first guess at the structure, which DFT may not use (12 atoms): 14 s on 4 vCPUs (AMD EPYC).", "r²SCAN+rVV10 single point (12 atoms, 36 k-points, spin-polarised): 21 s on 4 vCPUs (AMD EPYC).", "r²SCAN+rVV10 relaxation, 2 runs (12 atoms): 9 s (120 k-points, 2 steps) and 13 s (36 k-points, 9 steps) on 16 vCPUs (AMD EPYC).", "r²SCAN+rVV10 single point with band energies, 2 runs (12 atoms, 36 k-points): 7 s (bands at 41 k-points) and 9 s (bands at 79 k-points) on 16 vCPUs (AMD EPYC).", "r²SCAN+rVV10 single point with band energies (12 atoms, 36 k-points, bands at 21 k-points): 14 s on 4 vCPUs (AMD EPYC).", "Together these used 13 vCPU-minutes."]}}